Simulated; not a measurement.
{"formula": "Sr2Bi2O5", "space_group": "P2_1/m", "property": "electronic permittivity and Born charges", "method": {"name": "HSE06 perturbation theory, with the ions held, on the structure from r²SCAN", "program": "dft", "known_error": "In our tests of HSE06 on 19 crystals without moments, the electronic permittivity was typically 2% from the measured one, and at worst 35% too low."}, "notes": ["The indices and the reflectance, at normal incidence, hold well below the gap and above the vibrations, and the polarisability is by Clausius and Mossotti's relation. A single permittivity is a mean over directions, and the single index and the reflectance follow from the mean electronic permittivity. The principal indices are listed lowest first, and the birefringence is their spread.", "Tensors have x along a and y in the plane of a and b, and a Born tensor is that of the atom at its site's listed position, with a row for each direction of the field. An element's sites are numbered in the structure's order.", "The structure's stability wasn't tested in HSE06.", "The values leave out spin–orbit coupling."], "structure": {"cell": {"a": 7.433, "b": 6.186, "c": 7.666, "beta": 104.49}, "sites": [["Sr", "2e", 0.1058, 0.25, 0.1495], ["Sr", "2e", 0.1325, 0.25, 0.6579], ["Bi", "2e", 0.617, 0.25, 0.0364], ["Bi", "2e", 0.6333, 0.25, 0.5256], ["O", "2e", 0.5162, 0.25, 0.7518], ["O", "4f", 0.1719, 0.5106, 0.4091], ["O", "4f", 0.1865, 0.5106, 0.9276]], "relaxed_in": "r²SCAN", "starting_structure": "a calculated one from the Materials Project"}, "values": {"electronic_permittivity": 3.94, "refractive_index": 1.98, "principal_refractive_indices": [1.906, 1.982, 2.062], "birefringence": 0.155, "reflectance_below_the_gap": 0.109, "electronic_polarisability_Å3_per_formula_unit": 20.2, "electronic_permittivity_tensor": [[3.67, 0, -0.15], [0, 3.93, 0], [-0.15, 0, 4.21]], "born_charges_e": [{"site": "Sr1", "mean": 2.58, "tensor": [[2.6, 0, 0.08], [0, 2.76, 0], [0.09, 0, 2.37]]}, {"site": "Sr2", "mean": 2.59, "tensor": [[2.73, 0, 0.06], [0, 2.57, 0], [0.02, 0, 2.48]]}, {"site": "Bi1", "mean": 2.74, "tensor": [[2.23, 0, 0.21], [0, 3.09, 0], [0.63, 0, 2.91]]}, {"site": "Bi2", "mean": 2.66, "tensor": [[2.71, 0, -0.3], [0, 2.99, 0], [-0.7, 0, 2.27]]}, {"site": "O1", "mean": -2.42, "tensor": [[-1.7, 0, 0.81], [0, -1.23, 0], [0.83, 0, -4.35]]}, {"site": "O2", "mean": -2.02, "tensor": [[-2.1, -0.43, -0.31], [-0.81, -2.52, -0.38], [-0.12, 0.07, -1.44]]}, {"site": "O3", "mean": -2.05, "tensor": [[-2.19, -0.29, -0.13], [-0.87, -2.57, -0.07], [-0.32, -0.28, -1.4]]}]}, "ground_state": {"method": "r²SCAN", "program": "dft", "energy_above_hull_meV_per_atom": 0, "magnetic_order": "none"}, "notes_on_the_results": {"notes": ["The remaining notes are on the crystal's structure and ground state.", "Without spin–orbit coupling, a wide gap in r²SCAN of an oxide of Bi is typically within about 10% of the measured edge of absorption."]}, "run_times": {"this_property": ["HSE06 single point (18 atoms, 18 k-points): 29 s on 16 vCPUs (AMD EPYC).", "HSE06 DFPT permittivity and Born charges with their ground state (18 atoms, 18 k-points, 144-point k-mesh for the field's response in a reduced basis, 2×2×2 k-mesh for the exact exchange in that response): 88 min on 32 vCPUs (Intel Xeon).", "Together these used 47 vCPU-hours."]}}